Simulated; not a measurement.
{"formula": "C", "space_group": "Fd-3m", "property": "point defect", "of": {"defect": "Au on C's site"}, "method": {"name": "HSE06 supercell at one k-point, with the atoms relaxed from where r²SCAN left them after a search in PBEsol, and corrected for its size, with r²SCAN's changes of energy in a larger supercell of 280 atoms", "program": "VASP 6.6.1, with our DFT code for the band gap and the permittivities, and pydefect 0.10.1 for the correction", "known_error": "Twelve levels of V to Ni in five semiconductors, none an oxide or halide, lay 0.2 eV too near the valence band on average and up to 0.75; those tests had no larger supercell, no relaxation in the hybrid and no 4d or 5d guest. This method failed a later check on impurities of many sorts, though it would have passed without the cases in Ge. It missed 11 of 52 measured levels, and we allowed at most a fifth. With each missed one put at a band edge, it was off by 17% of the gap on average, and a guess of mid-gap by 24%. That leaves out 54 more, which it hadn't settled or hadn't been run for. Of the 33 in hosts other than Ge it missed 2, and was off by 9%, against that guess's 24%."}, "notes": ["Where Au has a partly filled d or f shell, its levels are less sure, since its starting structures and spins come from semilocal functionals, and a hybrid too can misplace such a shell.", "Each charge's spin was chosen at a k-point that splits degenerate levels, and in PBEsol unless another came close there, so a higher one may be the true one. Only the nearest neighbours are listed, so longer bonds may be left out.", "Spin–orbit coupling is left out, though it is strong in the 5d shell of Au, so any level or spin that involves that shell is less sure.", "The remaining notes are on the crystal's structure and ground state.", "A real form can lie above another if it is made at high pressure or temperature. DFT can also misrank two forms, as r²SCAN puts rutile above anatase, and hcp Co above bcc.", "The gap in r²SCAN is typically 20 to 30% too narrow, by our tests."], "caution": "Some of these results are doubtful; see the notes after them.", "structure": {"origin_choice": 2, "cell": {"a": 3.56}, "sites": [["C", "8a", 0.125, 0.125, 0.125]], "relaxed_in": "r²SCAN", "starting_structure": "a measured one from the Crystallography Open Database"}, "values": {"host_band_gap_eV": 5.3, "stable_charges": [2, 1, 0, -1, -2], "transition_levels": [{"charges": "+2/+1", "above_valence_band_eV": 0.62, "below_conduction_band_eV": 4.68}, {"charges": "+1/0", "above_valence_band_eV": 2.03, "below_conduction_band_eV": 3.27}, {"charges": "0/-1", "above_valence_band_eV": 3.18, "below_conduction_band_eV": 2.12}, {"charges": "-1/-2", "above_valence_band_eV": 4.65, "below_conduction_band_eV": 0.66}], "capture_of_a_carrier": {"charge_before": -1, "captures": "hole", "zero_phonon_line_eV": 3.18, "relaxation_energy_eV": 0.15, "mean_phonon_energy_meV": 95, "huang_rhys_factor": 1.6, "classical_barrier_to_nonradiative_capture_eV": 14.97, "emission_peak_if_radiative_eV": 3.03, "emission_width_at_300_K_eV": 0.29}}, "ground_state": {"method": "r²SCAN", "program": "our DFT code", "energy_above_hull_meV_per_atom": 113, "magnetic_order": "none"}, "notes_on_the_results": {"notes": ["Charges from +3 to −3 were calculated, in a supercell of 128 atoms whose images lie 10.1 Å apart. There, at one mean-value k-point, away from Γ, VASP relaxed 23 defect structures with PBEsol, and then, with r²SCAN, the best at each charge that the defect held. A relaxation stops, often at its first step in the second functional, once it is predicted to gain under 4 meV more in the first or 8 meV in the second, and that gain is counted. One that runs out of steps may have up to 50 meV left. The size correction (after Kumagai and Oba) uses a static permittivity of 5.8.", "VASP then relaxed the perfect cell and seven of the defect's structures in HSE06, on the same lattice. The perfect cell's atoms hardly moved. The valence-band top is the perfect cell's highest level, moved by r²SCAN's step from its k-point to the true top, and the gap of 5.3 eV is HSE06's by our DFT code.", "With r²SCAN, VASP also relaxed the states that are stable or nearly so in a larger supercell, of 280 atoms whose images lie 12.8 Å apart, and corrected them likewise. That changed their energies by −0.11 eV at +2, −0.17 eV at +1, −0.21 eV at 0, −0.36 eV at −1 and −0.61 eV at −2. HSE06 wasn't run in that cell, and its energies at those charges are given the same changes. A still larger cell might move a level by up to as much again, either way.", "As the Fermi level rises through the gap, the defect's charge goes from +2 to +1, then 0, then −1, then −2. (+2/+1) lies 0.62 eV above the valence-band top and 4.68 eV below the conduction-band bottom. (+1/0) lies 2.03 eV above the valence-band top and 3.27 eV below the conduction-band bottom. (0/−1) lies 3.18 eV above the valence-band top and 2.12 eV below the conduction-band bottom. (−1/−2) lies 4.65 eV above the valence-band top and 0.66 eV below the conduction-band bottom.", "Counting from the valence-band top, the study from r²SCAN's energies, in the same gap, has (+2/+1) at 0.80 eV; (+1/0) at 2.19 eV; (0/−1) at 3.29 eV; (−1/−2) at 4.72 eV.", "At a charge of −1, with two unpaired electrons and 62% of the atoms' spin on one Au and two C, it has 4 C at 1.88 to 1.91 Å, where C had 4 C at 1.54 Å. At a charge of −2, with one unpaired electron and 70% of the atoms' spin on one Au and two C, it has 4 C at 1.90 Å, where C had 4 C at 1.54 Å. At a charge of 0, with one unpaired electron and 70% of the atoms' spin on one Au and two C, it has 4 C at 1.85 to 1.92 Å, where C had 4 C at 1.54 Å. At a charge of +1, with two unpaired electrons and 63% of the atoms' spin on one Au and two C, it has 4 C at 1.89 Å, where C had 4 C at 1.54 Å. At a charge of +2, with one unpaired electron and 71% of the atoms' spin on one Au and two C, it has 4 C at 1.89 Å, where C had 4 C at 1.54 Å.", "The defect's own relaxation in HSE06 gained 0.00 eV at +3, 0.01 eV at +2, 0.01 eV at +1, 0.01 eV at 0, 0.01 eV at −1, 0.01 eV at −2 and 0.01 eV at −3.", "At a charge of −1 the defect can capture a hole from the valence-band top, which frees 3.18 eV. The atoms then move, by 1.0 amu^½ Å in mass-weighted distance, and give 0.15 eV to phonons, so the emission peaks at 3.03 eV. By the forces that set off that motion, the phonons' mean energy is 95 meV, and so the Huang–Rhys factor is 1.6. That makes the band 0.28 eV wide at half its height in the cold, and 0.29 eV at 300 K. The two states' parabolas cross 15.0 eV up, which is the classical barrier to capture without light. Any error in HSE06's gap passes into these energies. Stiff modes rule the phonons' mean energy, so the Huang–Rhys factor is a lower bound. This isn't the light of a transition within Au's own d or f shells, which wasn't calculated. In our one test, HSE06 put the emission of C in GaN 0.6 eV too low.", "In r²SCAN another spin lay about as low at a charge of +1. The hybrid may not have been run with that spin, so such a charge may be more stable than it seems here.", "HSE06 often makes so wide a gap too narrow, by a few tenths of an eV or, in the widest, by over 2 eV, so levels may lie further from one edge or both than is given, and one just inside the true gap may be missed.", "The functionals r²SCAN, HSE06 and DD-RSH-CAM agree that this defect can turn positive (a donor level) or negative (an acceptor level), and that it is stable at a charge of +2, +1, 0, −1 and −2. A level counts here however deep it is, and needn't dope the crystal. Of the levels that can be compared, (+2/+1) differs most: r²SCAN, HSE06 and DD-RSH-CAM put it 15%, 12% and 15% of the way up their gaps, and differ by 3% of the gap. These results aren't independent: each hybrid starts from r²SCAN's structures and spins and tries no other charge, and r²SCAN takes HSE06's band edges.", "Across a series of dopants on C's site in this crystal, r²SCAN, HSE06 and DD-RSH-CAM agree on the trend of the levels that all three give as values. Among 16 dopants, 226 pairs of those levels have the same charges and lie at least 5% of the gap apart in some functional, and all three put 226 of these pairs in the same order. That leaves out any level that one of them doesn't settle, on which they may agree less. On whether a dopant can turn positive, negative, both or neither anywhere in the gap, they agree for 14 of the 15 whose stable charges all three give.", "The remaining notes are on the crystal's structure and ground state.", "Another structure of this formula, a measured one (COD 1200018) in space group R-3m, whose strongest bonds, judged by their lengths, form layers, lies 113 meV per atom below the crystal."]}, "run_times": {"this_property": ["Our DFT code, r²SCAN single point (2 atoms, 9×9×9 k-mesh): 3 s on 4 vCPUs (AMD EPYC).", "Our DFT code, HSE06 single point with band energies (2 atoms, 432 k-points, bands at 2 k-points): 3 s on 16 vCPUs (Intel Xeon).", "Our DFT code, r²SCAN single point with band energies (2 atoms, 12×12×12 k-mesh, bands at 4 k-points): 2 s on 4 vCPUs (AMD EPYC).", "Our DFT code, r²SCAN DFPT Γ-point phonons, permittivity and Born charges with their ground state (2 atoms, 9×9×9 k-mesh, further k-points of its own for the field's response): 4 s on 4 vCPUs (AMD EPYC).", "pydefect, finite-size charge corrections, 39 runs: 1 to 3 s each on 4 vCPUs (AMD EPYC), summing to 85 s.", "Its runs, timed or not, include those on the perfect crystal, and the semilocal search for the defect's structures."]}}